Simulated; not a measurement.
{"material": "amorphous In₆₀Sn₂₄Si₁₆ oxide", "family": "amorphous oxide semiconductors", "design": {"base": "In", "second": "Sn", "second_percent": 24, "third": "Si", "third_percent": 16, "fourth": null, "fourth_percent": 0}, "nominal_atomic_percent": {"In": 22.22, "O": 62.96, "Si": 5.93, "Sn": 8.89}, "method": "One cell of this glass, which learned potentials quenched from the melt and DFT then relaxed. One cell's values scatter about the glass's. Springs kept the hot anions from pairing. So fast a quench leaves more disorder than a real glass has, and the composition may really crystallise or unmix. VASP then calculated the cells in r²SCAN+rVV10 at one k-point, without spin. A cell counts as relaxed if no force is over 0.15 eV/Å. A learned potential proposes how the ions follow a strain or a field, and directions in which it slides are pinned. That can leave one cell's modulus a fifth too high. The moduli are Voigt's averages, an upper bound. Neighbours are counted within 1.32 times the cation's usual distance to its three nearest anions, and their means are over the cations. The mean bond length averages each kind of bond's median. The formation energy is from the elements' crystals and molecules, whose runs had their own cutoff and k-meshes, with no correction. The electrons' responses are plain r²SCAN's. ε∞ is from our DFT code, by perturbation theory on a 3×3×3 mesh, with the cells as VASP had relaxed them. The ions' part of κ is VASP's, with Born charges from a finite field at one k-point. The spectrum is VASP's, of independent electrons on a 3×3×3 mesh, with the empty bands raised by HSE06's shift. Tauc's line is fitted where α is 30,000 to 200,000 per cm, and no gap is given where it ends well below the cells' lowest transitions. The index is at 633 nm, from our DFT code's ε∞, with that spectrum's dispersion.", "check_against_measurements": {"summary": "Against measurements on dense films and bulk glasses of oxides and oxynitrides, this method's mean error, and its root-mean-square error in a change, were: density 1% low and 5% (45 cases); Young's modulus 18% low and 21% (29 cases); index 1% high and 3% (34 cases); dielectric constant κ 3% low and 37% (76 cases); Tauc gap 13% low and 23% (31 cases, and 1 with no value). Over amorphous materials of all sorts, they were 1% high and 2% for 50 bond lengths, and 1% high and 13% for 53 coordination numbers. No formation energy or thermal conductivity was compared. Those cases had ε∞ from VASP's finite field at one k-point, so the index and κ with our DFT code's ε∞ haven't been compared with measurements.", "properties": {"density": {"bar": "met", "least_change_taken_as_resolved": "12%"}, "Young's modulus": {"bar": "missed, with an error in a change of 21% (23% among films), against a bar of 11% and 64% for predicting no change", "least_change_taken_as_resolved": "26%"}, "refractive index": {"bar": "missed, with an error in a change of 4.1% among films, against a bar of 3.5% and 19% for predicting no change", "least_change_taken_as_resolved": "7%"}, "dielectric constant κ": {"bar": "missed, with an error in a change of 37% (45% among films), against a bar of 15% and 90% for predicting no change", "least_change_taken_as_resolved": "57%"}, "mean bond length": {"bar": "missed, with an error in a change of 2.7% among films, against a bar of 2% and 22% for predicting no change", "least_change_taken_as_resolved": "4%"}, "mean coordination number": {"bar": "missed, with an error in a change of 13% (15% among films), against a bar of 10% and 69% for predicting no change", "least_change_taken_as_resolved": "17%"}}}, "atoms_in_the_cell": {"In": 22, "O": 63, "Si": 6, "Sn": 9}, "density_g_per_cm3": 6.041, "youngs_modulus_gpa": 107.775, "mean_coordination": 5.405, "mean_bond_length_angstrom": 2.068, "formation_energy_ev_per_atom": -1.976, "static_dielectric_constant": 11.919, "refractive_index": 2.033, "bulk_modulus_gpa": 97.446, "shear_modulus_gpa": 40.958, "electronic_dielectric_constant": 3.955, "hse06_gap_between_levels_at_gamma_ev": 2.439, "failures": [], "structure_from_the_learned_potential": {"cubic_cell_side_angstrom": 10.988, "positions_angstrom": {"In": [[4.874, 9.39, 10.467], [3.854, 7.76, 4.633], [2.669, 6.931, 9.09], [1.452, 10.655, 4.963], [10.009, 1.375, 9.756], [10.751, 10.546, 1.649], [0.024, 7.654, 2.945], [1.321, 2.17, 2.048], [6.67, 5.459, 3.362], [8.279, 2.453, 3.231], [10.521, 4.551, 5.039], [10.251, 4.634, 1.77], [8.119, 10.171, 3.762], [10.504, 6.032, 8.823], [7.342, 0.056, 0.433], [9.122, 1.144, 6.629], [2.502, 5.283, 2.678], [4.542, 2.155, 0.023], [3.79, 1.787, 6.829], [6.229, 0.232, 6.113], [0.433, 9.698, 8.451], [7.761, 3.682, 10.75]], "O": [[3.098, 5.842, 4.737], [5.449, 7.523, 3.343], [9.598, 9.211, 2.632], [1.427, 5.293, 9.288], [3.568, 5.594, 7.314], [9.423, 4.96, 10.47], [2.014, 9.765, 6.946], [4.599, 1.09, 4.779], [10.34, 3.088, 3.231], [1.215, 4.18, 1.091], [10.106, 6.654, 1.347], [6.662, 4.641, 7.717], [10.272, 2.804, 6.132], [6.416, 3.445, 3.852], [0.462, 5.624, 3.451], [2.744, 3.265, 3.18], [1.933, 1.448, 5.937], [5.416, 0.365, 10.648], [9.724, 10.194, 9.727], [2.638, 2.65, 8.352], [7.792, 10.586, 7.363], [7.043, 9.325, 10.187], [1.442, 4.353, 6.238], [1.036, 8.839, 1.292], [8.573, 5.427, 4.423], [3.818, 4.204, 10.658], [4.205, 8.139, 6.71], [5.446, 7.728, 0.664], [8.12, 4.122, 1.844], [4.864, 1.455, 2.184], [0.14, 3.057, 9.165], [9.924, 8.752, 7.254], [6.789, 5.559, 10.829], [7.545, 7.198, 2.044], [0.839, 7.76, 8.87], [3.991, 3.603, 5.643], [9.063, 7.465, 9.579], [3.655, 9.552, 1.409], [1.154, 0.358, 3.034], [10.177, 10.592, 5.343], [8.704, 8.323, 5.06], [2.518, 7.433, 2.797], [4.74, 5.143, 2.141], [10.975, 1.258, 0.626], [8.342, 0.601, 2.221], [6.142, 9.941, 4.481], [7.19, 7.556, 7.579], [3.288, 9.72, 4.26], [10.907, 0.735, 7.889], [6.167, 6.247, 5.533], [8.308, 1.735, 10.8], [6.345, 9.717, 1.998], [5.831, 2.09, 7.135], [9.812, 5.798, 6.831], [4.763, 6.738, 9.309], [8.232, 2.491, 8.111], [2.511, 1.932, 0.186], [6.081, 2.982, 9.658], [0.436, 8.439, 4.902], [7.895, 1.099, 4.905], [2.947, 7.136, 0.295], [3.398, 9.118, 9.04], [4.483, 10.765, 7.278]], "Si": [[2.982, 4.834, 6.001], [6.706, 3.049, 8.115], [10.083, 8.988, 5.654], [3.543, 9.463, 7.434], [6.18, 8.092, 2.049], [2.565, 8.313, 1.406]], "Sn": [[4.565, 2.811, 3.778], [8.134, 6.567, 6.03], [1.891, 3.573, 10.148], [8.444, 6.66, 0.267], [4.692, 10.647, 3.161], [4.817, 5.847, 0.204], [8.279, 9.083, 8.617], [5.495, 6.287, 7.478], [0.886, 2.543, 7.287]]}}, "structure_relaxed_by_dft": {"cubic_cell_side_angstrom": 10.946, "positions_angstrom": {"In": [[4.861, 9.316, 10.413], [3.799, 7.755, 4.625], [2.669, 6.913, 9.034], [1.431, 10.625, 4.918], [9.9, 1.433, 9.694], [10.659, 10.495, 1.534], [0.053, 7.643, 2.931], [1.276, 2.152, 2.039], [6.661, 5.433, 3.359], [8.26, 2.432, 3.223], [10.499, 4.527, 5.015], [10.206, 4.63, 1.75], [8.136, 10.121, 3.777], [10.487, 5.989, 8.813], [7.325, 0.028, 0.43], [9.097, 1.121, 6.598], [2.478, 5.263, 2.652], [4.52, 2.099, 10.929], [3.791, 1.798, 6.783], [6.211, 0.214, 6.097], [0.454, 9.682, 8.486], [7.698, 3.692, 10.744]], "O": [[3.061, 5.838, 4.713], [5.393, 7.489, 3.352], [9.566, 9.159, 2.603], [1.453, 5.273, 9.248], [3.577, 5.567, 7.295], [9.382, 4.934, 10.46], [1.977, 9.739, 6.913], [4.594, 1.097, 4.726], [10.312, 3.068, 3.203], [1.213, 4.179, 1.073], [10.069, 6.657, 1.342], [6.691, 4.637, 7.702], [10.233, 2.78, 6.092], [6.409, 3.424, 3.859], [0.459, 5.603, 3.435], [2.709, 3.236, 3.167], [1.928, 1.449, 5.902], [5.42, 0.33, 10.54], [9.661, 10.18, 9.759], [2.641, 2.614, 8.333], [7.757, 10.544, 7.372], [7.042, 9.209, 10.197], [1.439, 4.34, 6.23], [1.017, 8.83, 1.193], [8.566, 5.388, 4.41], [3.817, 4.171, 10.608], [4.176, 8.115, 6.695], [5.403, 7.682, 0.689], [8.068, 4.127, 1.87], [4.878, 1.459, 2.136], [0.129, 3.085, 9.108], [9.909, 8.75, 7.267], [6.755, 5.563, 10.792], [7.505, 7.165, 2.063], [0.839, 7.738, 8.861], [3.985, 3.6, 5.6], [9.056, 7.427, 9.537], [3.643, 9.525, 1.387], [1.075, 0.326, 2.991], [10.117, 10.533, 5.313], [8.696, 8.258, 5.062], [2.449, 7.433, 2.772], [4.709, 5.097, 2.152], [10.893, 1.302, 0.591], [8.319, 0.58, 2.219], [6.143, 9.881, 4.47], [7.174, 7.536, 7.556], [3.266, 9.711, 4.223], [10.867, 0.73, 7.879], [6.156, 6.196, 5.517], [8.226, 1.75, 10.798], [6.306, 9.683, 1.986], [5.844, 2.09, 7.089], [9.802, 5.772, 6.818], [4.768, 6.753, 9.277], [8.237, 2.455, 8.115], [2.493, 1.898, 0.188], [6.048, 2.98, 9.611], [0.468, 8.39, 4.906], [7.859, 1.094, 4.893], [2.935, 7.092, 0.286], [3.351, 9.117, 9.013], [4.454, 10.737, 7.234]], "Si": [[2.975, 4.825, 5.975], [6.71, 3.036, 8.088], [10.071, 8.929, 5.662], [3.504, 9.443, 7.403], [6.14, 8.059, 2.067], [2.537, 8.301, 1.366]], "Sn": [[4.555, 2.823, 3.717], [8.119, 6.514, 6.022], [1.887, 3.548, 10.111], [8.406, 6.67, 0.274], [4.698, 10.61, 3.142], [4.783, 5.818, 0.207], [8.259, 9.04, 8.605], [5.497, 6.267, 7.462], [0.886, 2.53, 7.259]]}}, "run_times": ["r²SCAN response to a field in our DFT code, 4 runs (97 to 100 atoms): 25 to 32 s each on one H100."]}